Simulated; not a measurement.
{"formula": "Sc5Ge4", "space_group": "Pnma", "property": "surface energy and work function", "of": {"face": "(0 1 0)", "termination": "Ge, with Sc at 0.79 Å beneath it as cut"}, "method": {"name": "r²SCAN on a slab", "program": "dft", "known_error": "In our r²SCAN tests, work functions were 0.2 eV too low on average and up to 0.7 (37 faces of 16 crystals), and five elements' mean surface energies within 21% of measurement; compounds' are untested."}, "notes": ["The surface stress is rough: in our test on one face of a metal, it went from 0.8 to 1.9 N/m with the mesh and the thickness.", "The cut breaks 23.2 Sc–Ge (2.73 to 3.42 Å) and 7.7 Sc–Sc (3.31 Å) bonds per nm², for the two new faces together.", "The slab is bare and stoichiometric. A learned potential (PET-OMat) chose its cut and starting positions, from which r²SCAN relaxed it. A reconstruction may have been missed, and no other thickness was tried."], "values": {"surface_energy_J_per_m2": 1.22, "work_function_eV": 4.88, "tensile_surface_stress_averaged_over_directions_N_per_m": 1.1, "outer_atoms_move_out_from_slab_middle_A": {"Ge": -0.07}}, "structure": {"cell": {"a": 7.162, "b": 13.773, "c": 7.228}, "sites": [["Sc", "4c", 0.2128, 0.25, 0.0025], ["Sc", "8d", 0.0332, 0.1009, 0.6762], ["Sc", "8d", 0.1204, 0.6191, 0.8384], ["Ge", "4c", 0.08, 0.25, 0.3801], ["Ge", "4c", 0.3406, 0.25, 0.6412], ["Ge", "8d", 0.2199, 0.0434, 0.0312]], "relaxed_in": "r²SCAN", "starting_structure": "a calculated one from the Materials Project", "slab": {"atoms": 36, "thickness_A": 13.8, "surface_cell": {"a": 7.16, "b": 7.23, "gamma": 90.0}}}, "ground_state": {"method": "r²SCAN", "program": "dft", "energy_above_hull_meV_per_atom": 0, "magnetic_order": "none"}, "run_times": {"this_property": ["The learned potential PET-OMat, first guess at the structure, which DFT may not use (36 atoms): 8 s on 4 vCPUs (Intel Xeon).", "The learned potential PET-OMat, screening and relaxations of candidate slabs, 3 runs (at most 112 atoms): from 69 s (1 face) to 5.3 min (12 faces) on 16 vCPUs, summing to 7.7 min.", "r²SCAN relaxation in a fixed cell, 5 runs (cell with vacuum): from 39 s (36 atoms, 30 k-points, 5 steps) to 3.8 min (72 atoms, 18 k-points, 6 steps) on 16 vCPUs (AMD EPYC), summing to 11 min.", "r²SCAN single point, 2 runs (36 atoms): 4 s (64 k-points, cell with vacuum) and 5 s (320 k-points) on one H100 GPU.", "r²SCAN single point, 6 runs: from 78 s (36 atoms, 320 k-points) to 3.3 min (72 atoms, 32 k-points, cell with vacuum) on 16 vCPUs (AMD EPYC), summing to 12 min.", "Together these used 8.3 vCPU-hours and 9 s of an H100.", "These runs were for 5 cuts of its faces together."]}}